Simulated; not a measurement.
{"formula": "Rb4Cu2BiAs", "space_group": "Amm2", "property": "band gap", "method": {"name": "HSE06, without phonons or spin–orbit coupling, but for the values that name the coupling", "program": "dft", "known_error": "In our tests on 56 compounds of Tl, Pb or Bi, HSE06 without spin–orbit coupling missed the measured gap by 0.5 eV on average, and was usually too wide."}, "notes": ["The change that spin–orbit coupling makes to the gap is from HSE06 made self-consistent with it.", "In our tests on 16 gaps under 4 eV, HSE06 with the coupling was 0.2 eV narrower than measured on average, and it can be 1 eV narrower in an ionic crystal.", "Coordinates of k are in the reciprocal axes of the conventional cell."], "structure": {"cell": {"a": 6.43, "b": 10.833, "c": 7.703}, "sites": [["Rb", "4d", 0, 0.1584, 0], ["Rb", "4e", 0.5, 0.1735, 0.3245], ["Cu", "4c", 0.2945, 0, 0.6879], ["Bi", "2a", 0, 0, 0.4577], ["As", "2b", 0.5, 0, 0.9325]], "relaxed_in": "r²SCAN+rVV10", "starting_structure": "a calculated one from the Open Quantum Materials Database"}, "values": {"band_gap_eV": 1.37, "gap_type": "indirect", "valence_top_at": "zone-boundary point k = (0.5, 0.5, 0.5)", "conduction_bottom_at": "Γ", "least_direct_gap_eV": 1.46, "least_direct_gap_at": "Γ", "band_gap_with_spin_orbit_eV": 1.21, "least_direct_gap_with_spin_orbit_eV": 1.34}, "ground_state": {"method": "r²SCAN+rVV10", "program": "dft", "energy_above_hull_meV_per_atom": 35, "band_gap_eV": 1.06, "band_gap_with_spin_orbit_eV": 0.96, "magnetic_order": "none"}, "run_times": {"this_property": ["HSE06 single point (8 atoms, 64 k-points): 28 s on 16 vCPUs (Intel Xeon).", "HSE06 single point with band energies (8 atoms, 3×3×3 k-mesh, bands at 2 k-points): 35 s on 16 vCPUs (AMD EPYC).", "HSE06+SOC single point with band energies (8 atoms, 3×3×3 k-mesh, bands at 2 k-points): 2.6 min on 16 vCPUs (Intel Xeon).", "Together these used 59 vCPU-minutes."]}}